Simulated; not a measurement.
{"step": "N–H + H′₂ → N–H′ + HH′", "site": "a dangling bond on N, backed by three Ga", "place": "1.1 Å into the GaN from interface 2, the N face, (000-1), of GaN under Al₂SiO₅", "stack": "Al₂SiO₅ on GaN(0001)", "series": ["the step X–H + H′₂ → X–H′ + HH′ (X is the site's own atom), at the dangling bonds in a stack of Al₂SiO₅ on GaN(0001)"], "model": "The clean cell has 275 atoms and is 11.5 × 11.5 Å in the plane. It repeats 13 Å of GaN and 11 Å of amorphous Al₂SiO₅, with no vacuum. The cell is a periodic stack of 13 Å of GaN(0001), at its own r²SCAN lattice in the plane, and 11 Å of amorphous Al₂SiO₅, of about 2.8 g/cm³. The channel's two faces have 14 Ga–O, 7 N–Al, 5 N–Si, 3 N–H and 1 Ga–H bonds. The film has just enough oxygen to close every shell. The learned potentials NEP89 and PET-MAD melted the film and cooled it over about 110 ps, with restraints that kept the faces' chosen bonds, the layers and a small dipole, and kept it from crystallising. It was chosen from several such quenches for a clean gap and a weak field in the channel, in r²SCAN. r²SCAN made and undid 12 defects in it, to let it settle, and relaxed its atoms and its period. A real interface has many local structures, and this is only one model.", "method": "Plane-wave PAW DFT in our DFT code, with waves that fade out about a cutoff of 510 eV and end at 561, the one k-point (¼, ¼, ¼) and 0.01 eV of Gaussian smearing. A model of springs sketched routes for this step, with its possible partners and the sides from which they meet. PET-MAD and another learned potential followed those, and proposed 2 routes. The meta-GGA r²SCAN took a single point at each one's top, and relaxed the ends of each, with all atoms free in a fixed lattice. It ran a climbing-image nudged elastic band of five inner images on 2 of them, and the one with about the lowest top is given, with a preference for the named bonds and for low ends. The screened hybrid HSE06 then relaxed that route's ends and band again. The values in the double range-separated hybrid HISS are single points on HSE06's structures. The values in r²SCAN+rVV10 and the GGA RPBE are single points on r²SCAN's structures. The periodic images of each stage's fitted dipole are removed by this study's own model of layered dielectrics. Every functional's start, top and end were solved with a search for lower electronic states. This is one step at one site of one model, and another mechanism can be lower. The energies have no vibrations, tunnelling or temperature.", "known_errors": "Against 10 measured activation energies of H₂'s reaction with dangling bonds and of the H's loss, with zero-point terms, HSE06 was 0.35 eV off on average (16% of their size). That missed our marks, but beat predicting no change between like cases. The others' mean misses were: HISS 0.36 eV (17%), r²SCAN 0.39 eV (18%). At the Si and Ge of a channel, its barriers counted from H₂ in the gas were on average 0.33 eV too low (21%), and its energies to free an H atom 0.48 eV too high (18%). Some of the measured barriers count from H₂ dissolved in the oxide, which could move that first error by 0.1 eV (6%) either way. Those are all in Si, SiGe, SiC or SiO₂, and no other material's, passivant's or step's energy was checked. In 162 cases drawn at random, a wider search from another seed found a top over 0.1 eV lower in r²SCAN for 11, by up to 1.05 eV (65% of its barrier). In 124 cases, VASP's r²SCAN barrier on the same structures differed by 0.01 eV on average (0.9%).", "conventions": "The reaction energy is the end's less the start's. Each is this route's own local minimum, with the reactants or the products side by side, and their lowest form can lie well under it. Atoms keep their numbers in the clean stack, but for added ones and the site's own H, which follow those, and z runs across the layers. Each near atom is given in one periodic image, so a bond may cross the cell's edge. An IAO charge is an atom's charge in our DFT code's intrinsic atomic orbitals.", "bonds_in_HSE06": {"broken": ["N11–H276", "H277–H278"], "formed": ["N11–H277", "H276–H278"]}, "barrier_eV": {"HSE06": 1.57, "HISS": 1.66, "r²SCAN": 1.53, "r²SCAN+rVV10": 1.52, "RPBE": 1.51}, "reverse_barrier_eV": {"HSE06": 1.57, "HISS": 1.66, "r²SCAN": 1.53, "r²SCAN+rVV10": 1.52, "RPBE": 1.51}, "reaction_energy_eV": {"HSE06": 0.0, "HISS": 0.0, "r²SCAN": 0.0, "r²SCAN+rVV10": 0.0, "RPBE": 0.0}, "eV over the neutral passivated site alone and H₂ in the gas": {"start": {"HSE06": 1.19, "HISS": 1.09, "r²SCAN": 1.17, "r²SCAN+rVV10": 1.07, "RPBE": 1.69}, "top": {"HSE06": 2.75, "HISS": 2.75, "r²SCAN": 2.7, "r²SCAN+rVV10": 2.59, "RPBE": 3.2}, "end": {"HSE06": 1.19, "HISS": 1.09, "r²SCAN": 1.17, "r²SCAN+rVV10": 1.07, "RPBE": 1.69}}, "agreement_of_the_functionals": {"spread_of_the_barrier": "0.15 eV, or 10% of HSE06's barrier", "all_give_the_reaction_energy_one_sign": true}, "paths": {"HSE06": {"distance_along_it_angstrom": [0.0, 2.12, 3.26, 5.1, 6.83, 8.38, 10.51], "uncorrected_energy_eV": [0.0, 0.11, 0.05, 1.38, 1.57, 0.1, 0.0], "lengths_angstrom": {"N11–H276": [1.02, 1.02, 1.02, 1.46, 2.47, 2.76, 3.83], "N11–H277": [3.82, 2.82, 2.61, 2.03, 1.48, 1.02, 1.02], "H276–H278": [3.41, 1.86, 1.63, 2.02, 1.07, 0.74, 0.75], "H277–H278": [0.74, 0.74, 0.74, 0.73, 0.86, 1.88, 3.41]}}, "r²SCAN": {"distance_along_it_angstrom": [0.0, 1.65, 3.1, 4.47, 5.9, 7.76, 9.37], "uncorrected_energy_eV": [0.0, 0.2, 0.11, 1.34, 1.53, 0.21, 0.0], "lengths_angstrom": {"N11–H276": [1.02, 1.02, 1.02, 1.56, 2.48, 3.33, 3.83], "N11–H277": [3.83, 2.98, 2.48, 2.02, 1.54, 1.02, 1.02], "H276–H278": [3.42, 2.34, 1.6, 2.0, 1.1, 0.73, 0.74], "H277–H278": [0.74, 0.73, 0.73, 0.73, 0.84, 2.11, 3.42]}}}, "hydrogen's_vibrations_in_r²SCAN": {"moving_atoms_with_all_others_held": ["H276", "H277", "H278"], "harmonic_modes_per_cm": {"start": [505, 513, 755, 922, 934, 1019, 1067, 3319, 4329], "top": ["530i", 587, 927, 1196, 1262, 1298, 1551, 1733, 3040], "end": [504, 514, 754, 922, 934, 1019, 1065, 3320, 4331]}, "zero_point_energy_to_add_eV": {"barrier": {"H": -0.11, "D": -0.078}, "reverse_barrier": {"H": -0.11, "D": -0.078}, "reaction_energy": {"H": 0.0, "D": 0.0}}}, "rates": {"about": "Estimates as (kT/h) exp(−barrier/kT), with any zero-point term above, and with no entropy or tunnelling. They are for atoms that already lie as at that end, so the supply of a reactant isn't in them. A barrier under 0.15 eV has none, nor has a path with no top between its ends, or an end that is held or that lies over a dip. The isotope ratio is from the harmonic partition functions of the modes above. An error of 0.1 eV is a factor of 18 at 125 °C, and of 6 at 400 °C.", "forward at 125 °C": {"log10_per_second": {"HSE06": -5.6, "HISS": -6.7, "r²SCAN": -5.1, "r²SCAN+rVV10": -4.9, "RPBE": -4.8}, "spread_in_decades": 1.9, "rate_over_that_with_D_for_every_moving_H": 3.4}, "forward at 400 °C": {"log10_per_second": {"HSE06": 2.2, "HISS": 1.5, "r²SCAN": 2.5, "r²SCAN+rVV10": 2.6, "RPBE": 2.7}, "spread_in_decades": 1.2, "rate_over_that_with_D_for_every_moving_H": 2.5}, "reverse at 125 °C": {"log10_per_second": {"HSE06": -5.6, "HISS": -6.7, "r²SCAN": -5.1, "r²SCAN+rVV10": -4.9, "RPBE": -4.8}, "spread_in_decades": 1.9, "rate_over_that_with_D_for_every_moving_H": 3.4}, "reverse at 400 °C": {"log10_per_second": {"HSE06": 2.2, "HISS": 1.5, "r²SCAN": 2.5, "r²SCAN+rVV10": 2.6, "RPBE": 2.7}, "spread_in_decades": 1.2, "rate_over_that_with_D_for_every_moving_H": 2.5}}, "electrons_in_HSE06": {"gap of GaN, eV": 3.21, "start": {"iao_charges": {"H276": 0.32, "H277": 0.1, "H278": -0.02, "N11": -0.81}}, "top": {"iao_charges": {"H276": 0.32, "H277": 0.16, "H278": -0.09, "N11": -0.9}, "localised orbitals over the valence edge of GaN": [{"eV": 0.6, "spin": "both", "filling": 1.0, "largest_shares": {"N11": 0.4, "H278": 0.15, "H277": 0.07}}]}, "end": {"iao_charges": {"H276": 0.1, "H277": 0.32, "H278": -0.02, "N11": -0.81}}}, "ends_in_HSE06": {"start": [{"atom": "H276", "bonds_angstrom": {"N11": 1.019}}, {"atom": "H277", "bonds_angstrom": {"H278": 0.745}}, {"atom": "H278", "bonds_angstrom": {"H277": 0.745}}, {"atom": "N11", "bonds_angstrom": {"H276": 1.019, "Ga29": 1.932, "Ga25": 1.945, "Ga26": 1.959}, "bond_angles_degrees": [104.0, 104.1, 108.4, 110.9, 113.0, 115.4]}], "end": [{"atom": "H276", "bonds_angstrom": {"H278": 0.745}}, {"atom": "H277", "bonds_angstrom": {"N11": 1.019}}, {"atom": "H278", "bonds_angstrom": {"H276": 0.745}}, {"atom": "N11", "bonds_angstrom": {"H277": 1.019, "Ga29": 1.933, "Ga25": 1.945, "Ga26": 1.959}, "bond_angles_degrees": [104.0, 104.1, 108.5, 110.9, 113.0, 115.4]}]}, "near_atoms_in_HSE06_angstrom": {"start": {"H278": [-1.19, 1.45, -1.43], "H277": [-0.76, 0.85, -1.29], "H276": [-0.04, -0.34, 1.24], "O264": [-1.89, -0.81, 0.12], "O227": [0.41, -0.16, -2.28], "O224": [0.8, 1.97, -0.02], "N11": [0.0, -0.35, 2.26], "O207": [1.6, -1.56, -0.15], "Si169": [1.31, -1.37, -1.81], "Al181": [-0.68, 2.78, 0.39], "O242": [-2.31, 2.21, 0.1], "Al177": [-2.96, 0.56, 0.16], "Ga26": [-1.39, 0.91, 2.82], "Ga29": [1.8, 0.1, 2.8], "Al243": [-0.13, 1.35, -3.2], "Ga25": [-0.5, -2.18, 2.72], "O190": [-3.22, 0.25, -1.85], "O200": [-0.09, 3.08, -2.65], "O245": [-1.86, 1.39, -3.71], "Si209": [-3.25, 1.54, -2.91], "N44": [1.75, 0.13, 4.75], "O236": [-3.55, 2.94, -2.16], "N40": [-0.48, -2.17, 4.69]}, "top, those over 0.1 Å from the start": {"H278": [0.0, 0.0, 0.0], "H277": [0.01, -0.17, 0.85], "H276": [-0.95, -0.49, 0.04], "O264": [-2.0, -0.82, 0.08], "O227": [0.33, -0.08, -2.18], "O224": [0.88, 2.04, -0.11], "O207": [1.72, -1.59, -0.23], "O242": [-2.23, 2.14, -0.05], "O245": [-1.87, 1.37, -3.6], "O236": [-3.7, 2.87, -2.16]}, "end, those over 0.1 Å from the start": {"H277": [-0.05, -0.34, 1.24], "H276": [-0.77, 0.86, -1.29]}}, "other_routes_in_r²SCAN": ["Its top lies 0.00 eV over the given one's."], "run_times": ["r²SCAN relaxation in our DFT code (275 atoms): 123 s on 16 vCPUs (AMD EPYC).", "r²SCAN single point with a search for lower states in our DFT code (275 atoms): 134 s on 16 vCPUs (AMD EPYC).", "sketches of the reaction's routes from a model of springs: 3 s on 2 vCPUs (AMD EPYC).", "searches for saddles and their ends with a learned potential, and not DFT (277 atoms): 60 s on one shared H100.", "r²SCAN single point in our DFT code, 2 runs (277 atoms): 136 to 143 s each on 16 vCPUs (Intel Xeon).", "r²SCAN relaxation of a reaction's end in our DFT code, 4 runs (277 atoms): 92 to 206 s each on 16 vCPUs (AMD EPYC).", "search of the reaction's routes with the learned potential PET-MAD (277 atoms): 1,085 s on 16 vCPUs (Intel Xeon).", "r²SCAN elastic band in our DFT code, 2 runs (277 atoms): 2,687 to 3,143 s each on 16 vCPUs (Intel Xeon 6975P-C).", "r²SCAN single point with a search for lower states in our DFT code, 3 runs (277 atoms): 13 s each on one H100.", "HSE06 relaxation in our DFT code (275 atoms): 426 s on 16 vCPUs (AMD EPYC).", "HSE06 single point with a search for lower states in our DFT code (275 atoms): 43 s on one H200.", "HSE06 relaxation of a reaction's end in our DFT code, 2 runs (277 atoms): 15 s each on one H100.", "HSE06 elastic band in our DFT code (277 atoms): 194 s on one H100.", "HSE06 single point with a search for lower states in our DFT code, 3 runs (277 atoms): 39 to 41 s each on one H100.", "HISS single point with a search for lower states in our DFT code, 4 runs (275 to 277 atoms): 55 to 75 s each on one H100.", "RPBE single point with a search for lower states in our DFT code, 3 runs (277 atoms): 11 to 12 s each on one H100.", "RPBE single point with a search for lower states in our DFT code (275 atoms): 118 s on 16 vCPUs (AMD EPYC).", "r²SCAN+rVV10 single point with a search for lower states in our DFT code, 3 runs (277 atoms): 13 to 15 s each on one H100.", "r²SCAN+rVV10 single point with a search for lower states in our DFT code (275 atoms): 276 s on 16 vCPUs (Intel Xeon).", "r²SCAN displacements of hydrogen in our DFT code, 3 runs (277 atoms): 765 to 1,984 s each on 16 vCPUs (AMD EPYC 9755, Intel Xeon 6975P-C, Intel Xeon Platinum 8175M)."]}